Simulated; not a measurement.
{"formula": "AlVO3", "space_group": "P1", "property": "band gap and magnetic moments under pressure", "method": {"name": "r²SCAN+U (U = 1 eV on V), from cells of slightly less and more volume with the shape and atoms relaxed, at 0 K", "program": "dft", "known_error": "In our tests of r²SCAN on nine mostly stiff crystals without moments, the gap's dE/d ln V was on average 1.0 eV from the measured one and its dE/dP 7 meV per GPa, though a soft crystal's error per GPa can be many times that, and those tests say nothing of a magnet's slopes."}, "notes": ["The remaining notes are on the crystal's structure and ground state.", "In our tests on oxides, the gap in r²SCAN with a U missed measured ones by 0.5 eV on average, and was about as often too wide as too narrow.", "r²SCAN+U can choose the wrong magnetic order, or give one to a crystal that really has none.", "With a U, an order of the d orbitals can distort a crystal far more than it really does."], "caution": "The crystal's structure or ground state is in some doubt; see the notes after the results.", "structure": {"cell": {"a": 5.764, "b": 5.775, "c": 12.982, "alpha": 77.66, "beta": 77.26, "gamma": 89.91}, "sites": [["Al", "1a", 0, 0, 0], ["Al", "1a", 0.0004, 0.4834, 0.0004], ["Al", "1a", 0.125, 0.8555, 0.7513], ["Al", "1a", 0.3285, 0.3252, 0.3381], ["Al", "1a", 0.5353, 0.7752, 0.9295], ["Al", "1a", 0.6593, 0.651, 0.6769], ["Al", "1a", 0.7822, 0.5263, 0.4304], ["Al", "1a", 0.8762, 0.1272, 0.2436], ["V", "1a", 0.0029, 0.9886, 0.5037], ["V", "1a", 0.169, 0.6583, 0.1738], ["V", "1a", 0.3291, 0.8266, 0.3367], ["V", "1a", 0.3325, 0.3213, 0.8386], ["V", "1a", 0.4898, 0.9908, 0.5019], ["V", "1a", 0.6558, 0.6595, 0.1731], ["V", "1a", 0.6642, 0.1604, 0.6776], ["V", "1a", 0.8296, 0.3193, 0.8386], ["O", "1a", 0.0761, 0.0609, 0.8403], ["O", "1a", 0.0771, 0.5603, 0.3435], ["O", "1a", 0.0795, 0.5735, 0.844], ["O", "1a", 0.0884, 0.0852, 0.3306], ["O", "1a", 0.2118, 0.2443, 0.9925], ["O", "1a", 0.226, 0.739, 0.0054], ["O", "1a", 0.2496, 0.7727, 0.4927], ["O", "1a", 0.2551, 0.2198, 0.4839], ["O", "1a", 0.4032, 0.4299, 0.1921], ["O", "1a", 0.4112, 0.8781, 0.1801], ["O", "1a", 0.4274, 0.8948, 0.6714], ["O", "1a", 0.4387, 0.4174, 0.686], ["O", "1a", 0.5694, 0.5671, 0.3439], ["O", "1a", 0.5756, 0.0649, 0.8419], ["O", "1a", 0.5817, 0.0918, 0.3311], ["O", "1a", 0.5849, 0.5809, 0.8376], ["O", "1a", 0.7394, 0.7394, 0.5154], ["O", "1a", 0.741, 0.2305, 0.511], ["O", "1a", 0.7685, 0.7398, 0.0057], ["O", "1a", 0.793, 0.2477, 0.9907], ["O", "1a", 0.8714, 0.4094, 0.6844], ["O", "1a", 0.9045, 0.8871, 0.671], ["O", "1a", 0.92, 0.4219, 0.1586], ["O", "1a", 0.9197, 0.9107, 0.1596]], "relaxed_in": "r²SCAN+U (U = 1 eV on V)", "starting_structure": "a calculated one from the Materials Project"}, "values": {"gap_slope_with_pressure_meV_per_GPa": -10.2, "gap_slope_with_log_volume_eV": 1.69, "least_direct_gap_slope_with_log_volume_eV": 1.7, "log_moment_slope_with_log_volume": 0.22, "hydrostatic_bulk_modulus_GPa": 167}, "ground_state": {"method": "r²SCAN+U", "program": "dft", "energy_above_hull_meV_per_atom": 92, "band_gap_eV": 0.68, "magnetic_order": "ferrimagnetic", "kind_of_order_is_decided_in_this_method": false}, "notes_on_the_results": {"notes": ["With 2% less and more volume (steps of 0.02 in ln V), and the shape and atoms relaxed, in the same magnetic order, the pressure changes by +3.46 and −3.21 GPa, which is a bulk modulus of 167 GPa. Each 1% of volume changes a by 0.31%, b by 0.32% and c by 0.38%, and the angles too.", "The r²SCAN+U gap changes by −36 meV when squeezed and by +32 meV when stretched, so dE/d ln V is 1.69 eV and dE/dP is −10.2 meV per GPa.", "The least direct gap changes by −35 meV when squeezed and by +33 meV when stretched, so its dE/d ln V is 1.70 eV and its dE/dP is −10.2 meV per GPa.", "The integral of the spin density's size, which is 0.40 μB per atom, changes by −0.46% when squeezed and by +0.44% when stretched, so d ln m/d ln V is 0.22.", "The remaining notes are on the crystal's structure and ground state.", "The crystal's structure is within 0.1 Å of space group Cm.", "The crystal's relaxation began in space group Cm with 40 atoms in the primitive cell, and didn't keep that symmetry.", "Another structure of this formula, one from the Materials Project in space group R-3, lies 68 meV per atom below the crystal.", "The magnetic order is undecided, since the lowest states are too close to rank with confidence. Its opposed V moments are equal, as in an antiferromagnet, and it counts as ferrimagnetic only because no symmetry relates their sites.", "The gap depends on the order: in r²SCAN+U and on the same k-points, another state, with a net moment of 0.5 μB per formula unit, has a gap that is 0.06 eV wider."]}, "run_times": {"this_property": ["r²SCAN+U relaxation in a fixed cell, 9 runs (40 atoms, 120 k-points, spin-polarised): from 5.1 min (4 steps) to 12 min (5 steps) on 16 vCPUs, summing to 85 min.", "r²SCAN+U single point with band energies, 3 runs (40 atoms, 120 k-points, spin-polarised): from 3.5 min (bands at 42 k-points) to 4.5 min (bands at 58 k-points) on 16 vCPUs (Intel Xeon), summing to 12 min.", "Together these used 26 vCPU-hours."]}}